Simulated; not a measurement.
{"formula": "PbCo(SeO3)2", "space_group": "Pna2_1", "property": "band gap", "method": {"name": "HSE06, without phonons or spin–orbit coupling, but for the values that name the coupling", "program": "dft", "known_error": "In our tests on 44 magnetic insulators of 3d metals, HSE06 missed the measured gap, mostly an edge of absorption, by 0.7 eV on average, and was usually too wide."}, "notes": ["HSE06's band edges were sought on its k-mesh, at points where the ground state's bands lie at or near their edges, and where its own levels pointed to a narrower gap. So a place that symmetry doesn't fix is usually taken from those bands, and is only rough.", "Excitations within a partly filled d shell can absorb light far below this gap.", "That is with the moments along c, and is only an estimate, since a magnet's band edges may be other states in the two methods.", "Coordinates of k are in the reciprocal axes of the conventional cell.", "The remaining notes are on the crystal's structure and ground state.", "r²SCAN+U can choose the wrong magnetic order, or give one to a crystal that really has none.", "With a U, an order of the d orbitals can distort a crystal far more than it really does."], "caution": "The crystal's structure or ground state is in some doubt; see the notes after the results.", "structure": {"cell": {"a": 12.831, "b": 7.97, "c": 5.488}, "sites": [["Pb", "4a", 0.122, 0.0035, 0], ["Co", "4a", 0.0964, 0.6965, 0.4948], ["Se", "4a", 0.0728, 0.2957, 0.4953], ["Se", "4a", 0.2092, 0.4918, 0.9939], ["O", "4a", 0.0106, 0.193, 0.7334], ["O", "4a", 0.0118, 0.1949, 0.2535], ["O", "4a", 0.0128, 0.481, 0.4954], ["O", "4a", 0.1604, 0.9383, 0.4903], ["O", "4a", 0.2114, 0.6247, 0.2367], ["O", "4a", 0.2108, 0.625, 0.7502]], "relaxed_in": "r²SCAN+U (U = 2.3 eV on Co)", "starting_structure": "a measured one from the Crystallography Open Database"}, "values": {"band_gap_eV": 4.03, "gap_type": "indirect", "valence_top_at": "Γ", "conduction_bottom_at": "zone-boundary point k = (0.5, 0, 0)", "least_direct_gap_eV": 4.06, "least_direct_gap_at": "near k = (0.17, 0, 0)", "band_gap_with_spin_orbit_eV": 3.63, "sizes_of_the_largest_moments_within_atomic_spheres_μB": {"Co": 2.62}}, "ground_state": {"method": "r²SCAN+U", "program": "dft", "energy_above_hull_meV_per_atom": 0, "band_gap_eV": 3.3, "band_gap_with_spin_orbit_eV": 2.89, "magnetic_order": "antiferromagnetic"}, "notes_on_the_results": {"notes": ["At their nearest, the two edges' k-points lie 0.24 Å⁻¹ apart.", "The gap with spin–orbit coupling is HSE06's, less the 0.40 eV that the coupling takes from the gap in r²SCAN+U on this structure.", "The remaining notes are on the crystal's structure and ground state.", "The crystal's relaxation began in space group Pnma with 40 atoms in the primitive cell, and didn't keep that symmetry.", "The ground state's band edges weren't searched for again with spin–orbit coupling, so its gap with that may be too wide."]}, "run_times": {"this_property": ["HSE06 single point with band energies (40 atoms, 18 k-points, bands at 7 k-points, spin-polarised): 3.4 min on 32 vCPUs (AMD EPYC)."]}}